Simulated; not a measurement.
{"formula": "CsN2F", "space_group": "C2/m", "property": "electric field gradients and quadrupole couplings", "method": {"name": "r²SCAN+rVV10", "program": "dft", "known_error": "In our tests on 74 crystals, 83 quadrupole couplings of various elements lay typically 10% from the measured ones, and within 25% four times in five, though small ones can be far off."}, "notes": ["The gradients are for atoms at rest. Vzz is the tensor's principal value of largest size. A coupling is the size of eQVzz/h, for the isotope's tabulated quadrupole moment Q (Stone, IAEA, INDC(NDS)-0833, 2021). A site's number counts its element's sites in the structure's order.", "The remaining notes are on the crystal's structure and ground state.", "The gap in r²SCAN+rVV10 is typically 20 to 30% too narrow, by our tests."], "structure": {"cell": {"a": 11.688, "b": 3.971, "c": 8.196, "beta": 91.74}, "sites": [["Cs", "2a", 0, 0, 0], ["Cs", "2c", 0, 0, 0.5], ["N", "4i", 0.2582, 0, 0.3144], ["N", "4i", 0.2741, 0, 0.1836], ["F", "4i", 0.4685, 0, 0.7486]], "relaxed_in": "r²SCAN+rVV10", "starting_structure": "a calculated one from the Alexandria database"}, "values": {"sites": {"Cs1": {"Vzz_1e21_V_per_m2": 20.5, "asymmetry": 0.18, "isotope": "133Cs", "quadrupole_coupling_size_MHz": 1.7, "highest_NQR_line_MHz": 0.363}, "Cs2": {"Vzz_1e21_V_per_m2": 20.4, "asymmetry": 0.26, "isotope": "133Cs", "quadrupole_coupling_size_MHz": 1.69, "highest_NQR_line_MHz": 0.359}, "N1": {"Vzz_1e21_V_per_m2": -11.4, "asymmetry": 0.04, "Vzz_axis": "towards a neighbouring N", "isotope": "14N", "quadrupole_coupling_size_MHz": 5.61, "highest_NQR_line_MHz": 4.27}, "N2": {"Vzz_1e21_V_per_m2": -11.3, "asymmetry": 0.01, "Vzz_axis": "towards a neighbouring N", "isotope": "14N", "quadrupole_coupling_size_MHz": 5.58, "highest_NQR_line_MHz": 4.2}, "F": {"Vzz_1e21_V_per_m2": 0.96, "asymmetry": 0.27}}}, "ground_state": {"method": "r²SCAN+rVV10", "program": "dft", "energy_above_hull_meV_per_atom": 76, "magnetic_order": "none"}, "notes_on_the_results": {"notes": ["By Löwdin's projections, N1's p orbital along the axis of Vzz holds 1.34 electrons, and the two across it 0.98 each on average; N2's p orbital along the axis of Vzz holds 1.34 electrons, and the two across it 0.99 each on average. These counts move charge from anions to cations, so they compare only between sites with like neighbours, and to about 0.03 electron. In our tests such counts followed large changes of a gradient, but not always those of about 10%.", "The remaining notes are on the crystal's structure and ground state.", "The crystal's relaxation began in space group P-1 with 8 atoms in the primitive cell, and ended within 0.03 Å of the higher symmetry of space group C2/m."]}, "run_times": {"this_property": ["r²SCAN+rVV10 single point with electric field gradients (8 atoms, 240 k-points): 15 s on 16 vCPUs (Intel Xeon).", "r²SCAN+rVV10 single point (8 atoms, 240 k-points): 8 s on 16 vCPUs (Intel Xeon).", "Together these used 6.1 vCPU-minutes."]}}